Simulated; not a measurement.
{"formula": "Ba3YPd2O9", "space_group": "P-3m1", "property": "plasma frequency and Fermi velocity", "method": {"name": "r²SCAN", "program": "The DFT code and BoltzTraP2 26.3.1", "known_error": "In our tests on 28 metals, its plasma frequencies missed the measured ones by 13% in the median and were mostly too high, most of all in the magnets Fe and FeSn, at 1.7 and 2.6 times the measured."}, "notes": ["BoltzTraP2 interpolated the bands from 306 irreducible k-points. The sums over the Fermi surface are at 300 K, without spin–orbit coupling. The plasma frequency is Drude's, unscreened. All electrons are taken to have one mean free path λ, which isn't calculated. Correlations that make electrons heavier are left out.", "These are the figures of the magnetic order that is given, and can change much with that order.", "The remaining notes are on the crystal's structure and ground state.", "Without a U, r²SCAN can turn an insulating oxide or halide with moments into a metal.", "r²SCAN can give a metal moments that are too large, or that the real one lacks, and can choose the wrong order."], "caution": "The crystal's structure or ground state is in some doubt; see the notes after the results.", "structure": {"cell": {"a": 5.819, "c": 7.188}, "sites": [["Ba", "1a", 0, 0, 0], ["Ba", "2d", "1/3", "2/3", 0.3178], ["Y", "1b", 0, 0, 0.5], ["Pd", "2d", "1/3", "2/3", 0.8367], ["O", "3e", 0.5, 0, 0], ["O", "6i", 0.1758, 0.8242, 0.6797]], "relaxed_in": "r²SCAN", "starting_structure": "a calculated one from the Alexandria database"}, "values": {"plasma_frequency_eV": 1.0, "rms_fermi_velocity_1e5_m_per_s": 0.96, "resistivity_times_mean_free_path_1e-16_ohm_m2": 50.9, "lowest_plasma_frequency_eV": 0.99, "highest_plasma_frequency_eV": 1.02, "resistivity_times_mean_free_path_along_best_axis_1e-16_ohm_m2": 46.2, "resistivity_times_mean_free_path_along_worst_axis_1e-16_ohm_m2": 53.6, "spin_polarisation_of_current_percent": -100}, "ground_state": {"method": "r²SCAN", "program": "dft", "energy_above_hull_meV_per_atom": 58, "magnetic_order": "ferromagnetic", "kind_of_order_is_decided_in_this_method": false}, "notes_on_the_results": {"notes": ["The plasma frequency is 0.99 eV in the ab plane and 1.02 along c, with a root mean square of 1.00.", "The resistivity times λ is 53.6 × 10⁻¹⁶ Ω m² in the ab plane and 46.2 along c, with a harmonic mean of 50.9.", "The mean plasma frequency is 0.04 eV for the majority spin and 1.00 eV for the minority spin, which add in squares. In these sums the two spins have 0.00 and 0.59 states per eV and atom. With one relaxation time, the current's spin polarisation is 100%, in favour of the minority spin.", "The remaining notes are on the crystal's structure and ground state.", "Another structure of this formula, one built by analogy with a form of Ba₃YIr₂O₉, in space group P6_3/mmc, lies 57 meV per atom below the crystal.", "The Pd ions lie on a symmetry axis and, by a rough count from the net moment, may have their d level partly filled. Uniform strains that split it led to no clearly lower state, but no run started from a Jahn–Teller distortion that alternates from ion to ion. So r²SCAN could have missed a gap that needs such a distortion, or an order of the orbitals or charges.", "The ground state's Fermi level lies about 0.2 eV below a gap of about 0.6 eV, with 1 hole between them for every 15 atoms."]}, "run_times": {"this_property": ["r²SCAN single point with band energies, 5 runs (15 atoms, 525 k-points, spin-polarised): from 25 s (bands at 55 k-points) to 84 s (bands at 320 k-points) on 16 vCPUs, summing to 3.9 min.", "BoltzTraP2, band interpolation and Boltzmann transport, 3 runs (15 atoms): from 4 s (10 bands, 55 irreducible k-points) to 6 s (11 bands, 306 irreducible k-points) on 4 vCPUs (Intel Xeon), summing to 16 s.", "Together these used 63 vCPU-minutes."]}}